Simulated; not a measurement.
{"formula": "Nb3Co4Ga2", "space_group": "P-3m1", "property": "optical response and colour of a metal", "method": {"name": "r²SCAN", "program": "dft", "known_error": "In our tests on 21 metals, its reflectance near 633 nm missed the measured one by 4 percentage points in the median, but by 19 to 28 in copper, TiN and AuAl₂, and in an earlier test by 38 in VN."}, "notes": ["The spectrum is that of independent particles, without local fields or spin–orbit coupling. The free electrons' damping isn't calculated, but taken as 0.1 eV. The transitions between bands are smeared by 0.1 eV, and their lifetimes, which would smooth peaks and dips, are left out.", "A reflectance is a flat surface's at normal incidence, and the colour is that of its mirror reflection in daylight. They and ε are means over polarisations. The film is free-standing and has that mean ε, and the sunlight is AM1.5G. The sphere is far smaller than the wavelength, and a value for a range is a mean over photon energy.", "These are the figures of the magnetic order that is given, and can change much with that order. The plasma energy and colour can be far off if the moments are false.", "The lowest plasmon is taken as the first energy at which ε₁ rises through zero with an ε₂ under 2, or under 5 if that zero is sharp. The strongest peak of energy loss can lie far higher. Over 8 eV ε₁ often grazes zero, so the plasmon can be many eV wide, and another zero could have counted. Its energy hasn't been tested against measurement.", "The remaining notes are on the crystal's structure and ground state.", "r²SCAN puts the magnetic metals Cr, Fe and Co too low in energy beside many of their compounds, so one that has been made can seem unstable, most of all where that element is among its competing phases.", "r²SCAN can give a metal moments that are too large, or that the real one lacks, and can choose the wrong order."], "values": {"unscreened_plasma_energy_of_free_electrons_eV": 2.15, "least_unscreened_plasma_energy_over_polarisations_eV": 2.08, "polarisation_of_plasmon_and_onset": "none, as they are those of the mean ε", "lowest_plasmon_eV": 18.87, "interband_onset_eV": null, "reflectance_percent": {"450 nm": 60, "550 nm": 56, "633 nm": 56, "650 nm": 55}, "permittivity_at_633_nm": {"ε1": 17, "ε2": 31}, "interband_ε2": {"0.5 eV": 35, "0.75 eV": 31, "1 eV": 31, "1.25 eV": 22, "1.5 eV": 27, "2 eV": 31, "3 eV": 28, "5 eV": 11}, "colour_CIELAB": {"L*": 80, "a*": 0, "b*": -3, "C*": 3}, "sunlight_absorbed_by_an_opaque_piece_percent": 44, "daylight_through_a_10_nm_film_percent": 13, "width_of_hyperbolic_range_eV": 0.0, "absorption_of_a_small_sphere_in_water_um2_per_um3": {"400 to 700 nm": 7.4, "700 to 1350 nm": 3.1}, "mean_interband_ε2_from_800_to_2500_nm": 29}, "structure": {"cell": {"a": 4.235, "c": 7.928}, "sites": [["Nb", "1a", 0, 0, 0], ["Nb", "2d", "1/3", "2/3", 0.4202], ["Co", "2c", 0, 0, 0.3331], ["Co", "2d", "1/3", "2/3", 0.1007], ["Ga", "2d", "1/3", "2/3", 0.7825]], "relaxed_in": "r²SCAN", "starting_structure": "a calculated one from the Alexandria database"}, "ground_state": {"method": "r²SCAN", "program": "dft", "energy_above_hull_meV_per_atom": 96, "magnetic_order": "ferromagnetic"}, "notes_on_the_results": {"notes": ["The free electrons' plasma energy is 2.15 eV (2.1 across c and 2.3 along c). The mean ε₁ first rises through zero at 0.42 eV, but with an ε₂ of 51 that is too damped to count as a plasmon. The lowest zero that is sharp, or has little loss, is the plasmon at 18.87 eV.", "Up to 8 eV, the mean ε₂ of the transitions between bands has a local peak of 33 at 2.6 eV. It is already over 1 at 0.3 eV, the lowest energy that is looked at, so no onset is given. A clear window, in which it stays under 1 just above the plasmon, is looked for only where the plasmon lies under 5 eV.", "The absorption of a small sphere of it in water has no strong, clear peak between 0.5 and 5 eV, but rises to 50 μm² per μm³ by 5 eV. The sphere's plasmon needs ε₁ near −3.5 and a small ε₂.", "From 2.75 eV to 2.92 eV, ε₁ is negative for one polarisation and positive for another, and that is the widest of several such stretches. But to count as hyperbolic it has to be larger in size than ε₂ in both, and no such range is 0.05 eV wide. Within that stretch it comes nearest at 2.87 eV, where ε is 1.4 + 33i across c and −0.83 + 24i along c."]}, "run_times": {"this_property": ["r²SCAN single point with independent-particle optics (9 atoms, 900 k-points, 450-point k-mesh for the optics, 144 bands, k·p interpolation between the k-points, spin-polarised): 95 s on 16 vCPUs (Intel Xeon)."]}}